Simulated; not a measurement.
{"formula": "Sc2S3", "space_group": "Fddd", "property": "barrier to an ion's migration", "of": {"ion": "Sc", "charge": 3, "mechanism": "vacancy", "path": "the easiest"}, "method": {"name": "HSE06 in a supercell, on paths from nudged elastic bands in the learned potential PET-MAD", "program": "The DFT code, with UPET 0.3.1 and ASE 3.30 for the paths", "known_error": "In our tests on 21 barriers of charged defects in insulators, nearly all of them vacancies, HSE06 missed the measured one by 0.16 eV on average and was too low in 17, where r²SCAN missed by 0.13 eV; none of those had a charge of over 2, for which supercells err more."}, "notes": ["The barrier is the least energy, above the lowest form of one isolated vacancy, at which the hops that were found join into an endless path. The energy to make the vacancy, its binding to other defects, and zero-point motion are left out.", "The potential's own values and the size corrections come from structures that the learned potential PET-MAD relaxed and DFT didn't. The potential was trained on r²SCAN, and has no notion of charge.", "Each energy has its own size correction, for the strain between the defect and its periodic copies, which the potential finds in a cell of 240 atoms. By a sum over point charges, the charge's interaction with its copies makes the barrier too high by about 0.9 eV divided by the static permittivity, which wasn't calculated.", "HSE06 samples the supercell's whole zone with one special k-point.", "An element's sites are numbered in the order in which the structure lists them.", "Fixed settings of the search for hops, unless a run says otherwise: BFGS relaxes the defect's forms to 0.015 eV/Å or for 150 steps, whichever comes first. A band starts with 5 to 9 images between its ends, and has springs of 1 eV/Å² and the improved tangent. FIRE moves it to 0.3 eV/Å or for 25 steps, and then, with its top image climbing and looser limits for the others, to 0.04 eV/Å or for 80 steps. A band that passes a resting place is split there. A top image that hasn't settled is then moved on its own, by BFGS. A hop is given up if its ends relax to other places, if over 0.12 eV/Å is left on its top image, or if an atom jumps over 2.2 Å between images. In a larger cell BFGS relaxes each form and saddle to 0.01 eV/Å or for 110 steps, with a saddle kept from moving along its band. Any band still running 120 minutes into the search is stopped, and so is any relaxation at 180 minutes.", "Fixed settings of DFT's correction of a hop: it takes up to 10 quasi-Newton steps, which start from the potential's force constants and move no atom over 0.2 Å. They end once the next is predicted to change the energy by under 0.02 eV, or 0.06 after the last that is allowed, and that change is added. A saddle whose first forces reach 0.15 eV/Å (rms) is also tested by a step off it, if any step is left. HSE06 takes its own such steps after the semilocal functional's, from that one's geometry and force constants wherever it has settled the cell.", "The remaining notes are on the crystal's structure and ground state.", "The gap in r²SCAN is typically 20 to 30% too narrow, by our tests."], "values": {"barrier_eV": 1.12, "path_crosses_the_crystal": "along a", "hops_calculated_in_DFT": [{"between": "Sc2 and Sc2", "length_Å": 3.71, "direction": "along a", "saddle_above_the_lowest_form_eV": 1.12}], "neighbours_of_the_moving_ion": {"at_the_limiting_saddle": "3 S at 2.38 to 2.44 Å", "nearest_other_atom_there": "S at 2.96 Å", "nearest_S_there_had_they_not_moved": "1.96 to 2.25 Å", "nearest_S_when_it_is_on_its_lattice_site": "6 at 2.57 to 2.61 Å"}, "size_correction_in_the_barrier_eV": -0.03, "by_the_learned_potential_alone": {"barrier_eV": 1.06, "energies_along_the_limiting_hop_without_size_correction_eV": [0.0, 0.2, 0.69, 1.09, 0.86, 0.93, 1.08, 0.46, 0.01], "limiting_hop_bows_by_Å": 1.1}}, "structure": {"origin_choice": 2, "cell": {"a": 7.414, "b": 10.418, "c": 22.121}, "sites": [["Sc", "16g", 0.125, 0.125, 0.0414], ["Sc", "16g", 0.125, 0.125, 0.3775], ["S", "16e", 0.3654, 0.125, 0.125], ["S", "32h", 0.1166, 0.3702, 0.2056]], "relaxed_in": "r²SCAN", "starting_structure": "a calculated one from the Materials Project"}, "ground_state": {"method": "r²SCAN", "program": "dft", "energy_above_hull_meV_per_atom": 0, "magnetic_order": "none"}, "notes_on_the_results": {"notes": ["The supercell has 60 atoms and repeats every 10.4 Å, with the crystal's lattice held. The vacancy is made by removing Sc³⁺, against a uniform background charge, so no polaron goes with it. A real vacancy may take a lower charge than that. The lattice is r²SCAN's, and HSE06's own could give another barrier. The potential has no notion of charge, so its own energies may be those of another charge.", "As the potential relaxes it, without DFT, the vacancy is lowest at Sc2. It is 0.32 eV higher at Sc1.", "In the potential, and before any correction for the cell's size, the limiting hop has a resting place on the way, 0.23 eV below the saddle.", "For comparison, r²SCAN by the DFT code puts the limiting saddle 1.12 eV above the same form of the vacancy, with the same correction for the cell's size, where HSE06 has 1.12.", "On the vacancy and the saddle as r²SCAN had relaxed them, HSE06 found forces of 0.06 and 0.06 eV/Å (rms), so small that the gain from relaxing was only estimated.", "HSE06's barrier was sought only for the easiest path. In the semilocal functional, the easiest path takes 1.12 eV, and joining hops into one network in all three directions takes 1.89 eV, by a calculation that rests partly on structures which only the potential relaxed.", "In the supercell the potential has 1.09 eV for the saddle that limits its own easiest path, and on the same structures, with no atom moved, a second potential, PET-OMat, has 1.09 eV.", "The search follows a limited number of forms and hops, and can miss a lower path. Of 8 candidate hops, all were followed to a saddle."]}, "run_times": {"this_property": ["HSE06 single point, 3 runs: from 16 s (20 atoms, 15 k-points) to 65 s (59 atoms, 1 k-point, charged cell) on 16 vCPUs, summing to 1.9 min.", "r²SCAN single point, 5 runs: from 10 s (20 atoms, 15 k-points) to 20 s (59 atoms, 1 k-point, charged cell) on 4 vCPUs (AMD EPYC), summing to 78 s.", "The learned potential PET-MAD, relaxations and nudged elastic bands for a vacancy's hops (59 atoms, at least 8 paths, minima and saddles relaxed again with 239 atoms): 16 min on 16 vCPUs (AMD EPYC).", "The learned potential PET-MAD, finite-difference Hessian to precondition DFT's steps, 2 runs (59 atoms): 35 to 38 s each on 4 vCPUs (AMD EPYC).", "Together these used 4.9 vCPU-hours."]}}